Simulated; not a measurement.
{"formula": "NaGdCl4", "space_group": "P-1", "property": "band gap", "method": {"name": "HSE06, without phonons or spin–orbit coupling", "program": "dft", "known_error": "In our tests on ten ionic halides to which it gave 4 to 6 eV, HSE06 was 1.1 to 2.6 eV narrower than the measured band gap."}, "notes": ["Whether the gap is direct is judged in the zone of the magnetic cell, which is twice as large as the crystal's primitive cell and folds its bands.", "HSE06 with spin–orbit coupling isn't set up here for magnets.", "The remaining notes are on the crystal's structure and ground state.", "r²SCAN+rVV10 can choose the wrong magnetic order, or give one to a crystal that really has none."], "caution": "The crystal's structure or ground state is in some doubt; see the notes after the results.", "structure": {"cell": {"a": 6.517, "b": 6.684, "c": 6.936, "alpha": 89.78, "beta": 88.49, "gamma": 80.25}, "sites": [["Na", "2i", 0.2234, 0.1899, 0.0434], ["Gd", "2i", 0.2114, 0.7014, 0.443], ["Cl", "2i", 0.0589, 0.497, 0.7504], ["Cl", "2i", 0.0861, -0.0042, 0.7177], ["Cl", "2i", 0.3987, 0.7833, 0.1233], ["Cl", "2i", 0.4221, 0.3032, 0.3836]], "relaxed_in": "r²SCAN+rVV10", "starting_structure": "a calculated one from the Materials Project"}, "values": {"band_gap_eV": 5.77, "gap_type": "indirect", "least_direct_gap_eV": 5.84, "band_gap_with_spin_orbit_eV": null}, "ground_state": {"method": "r²SCAN+rVV10", "program": "dft", "energy_above_hull_meV_per_atom": 8, "band_gap_eV": 3.91, "magnetic_order": "antiferromagnetic", "kind_of_order_is_decided_in_this_method": false}, "notes_on_the_results": {"notes": ["The remaining notes are on the crystal's structure and ground state.", "The magnetic order is undecided, since the lowest states are too close to rank with confidence."]}, "run_times": {"this_property": ["HSE06 single point with band energies (24 atoms, 12 k-points, bands at 7 k-points, spin-polarised): 63 s on 16 vCPUs (AMD EPYC)."]}}